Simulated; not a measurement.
{"formula": "Sr5Sb2O2", "space_group": "Ima2", "property": "spin–orbit splittings at the band edges", "method": {"name": "r²SCAN with spin–orbit coupling", "program": "dft", "known_error": "In our tests on 11 semiconductors with no atom heavier than tellurium, r²SCAN's split-off energies were typically 5% under the measured ones (in Carrier and Wei, arXiv:cond-mat/0403409), while its gaps are usually too narrow, and its spin splittings have had only one test against measurement (Sakano et al., arXiv:1205.3005)."}, "notes": ["The bands, and so the gap, were made self-consistent with spin–orbit coupling, with no atom moved.", "Coordinates of k are in the reciprocal axes of the conventional cell.", "The remaining notes are on the crystal's structure and ground state.", "The gap in r²SCAN+rVV10 is typically 20 to 30% too narrow, by our tests.", "With spin–orbit coupling a gap in r²SCAN+rVV10 is usually too narrow, so it needn't be nearer the real one than the gap without."], "structure": {"cell": {"a": 21.014, "b": 7.111, "c": 7.031}, "sites": [["Sr", "4b", 0.25, 0.1308, 0], ["Sr", "8c", 0.0033, 0.2488, 0.1218], ["Sr", "8c", 0.142, 0.526, 0.8827], ["Sb", "8c", 0.1112, 0.5038, 0.3676], ["O", "4a", 0, 0, 0.3727], ["O", "4b", 0.25, 0.0749, 0.3373]], "relaxed_in": "r²SCAN+rVV10", "starting_structure": "a calculated one from the Alexandria database"}, "values": {"r²SCAN_gap_without_the_coupling_eV": 1.73, "r²SCAN_gap_with_the_coupling_eV": 1.57, "valence_top_at": "near k = (0.99, 0.01, 0)", "conduction_bottom_at": "Γ", "valence_spin_splitting_meV": 11, "valence_spin_splitting_coefficient_α_eV_Å": 0.45, "conduction_spin_splitting_meV": 0, "conduction_spin_splitting_coefficient_α_eV_Å": "under 0.05"}, "ground_state": {"method": "r²SCAN+rVV10", "program": "dft", "energy_above_hull_meV_per_atom": 69, "magnetic_order": "none"}, "notes_on_the_results": {"notes": ["Without the coupling, neither edge is a threefold level that lies clear of the other bands, so no split-off energy is given.", "Spins at the valence edge: the band's two branches lie 11 meV apart. The edge lies 0.013 Å⁻¹ from the zone-boundary point k = (1, 0, 0), where time reversal makes them meet, and 3.0 meV higher than the band there. Near that point they part by 2αk, with a linear coefficient α of 0.45 eV Å along [0 1 0] and next to nothing across it. The spins keep mostly to one axis, along [1 0 0]. Their component along it makes up 100% of their squared length, with each direction of k weighted by its splitting squared. Rashba's pattern makes up 50% of the spins' squared length, with the same weights.", "Spins at the conduction edge: the band's two branches lie within 1 meV of each other. Near Γ they have no splitting that is linear in k, or one with a coefficient under 0.05 eV Å. The fit gives about 0.017, which is too small to be resolved here."]}, "run_times": {"this_property": ["r²SCAN single point, 2 runs (18 atoms): 26 s (24 k-points) and 40 s (72 k-points) on 4 vCPUs (AMD EPYC).", "r²SCAN single point with band energies (18 atoms, 24 k-points, bands at 45 k-points): 25 s on 16 vCPUs (AMD EPYC).", "r²SCAN single point with band energies (18 atoms, 24 k-points, bands at 8 k-points): 37 s on 4 vCPUs (AMD EPYC).", "r²SCAN+SOC single point with band energies (18 atoms, 24 k-points, with a search for the band edges over many further k-points): 2.3 min on 16 vCPUs (AMD EPYC).", "Together these used 51 vCPU-minutes."]}}